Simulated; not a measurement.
{"formula": "PrCuAl3", "space_group": "I4mm", "property": "surface energy and work function", "of": {"face": "(1 1 2)", "terminations": ["Cu, with PrAl2 at 0.70 Å beneath it as cut", "Al, with PrAl2 at 0.48 Å beneath it as cut"]}, "method": {"name": "r²SCAN on a slab", "program": "our DFT code", "known_error": "In our r²SCAN tests, work functions were 0.2 eV too low on average and up to 0.7 (37 faces of 16 crystals), and five elements' mean surface energies within 21% of measurement; compounds' are untested."}, "notes": ["The surface stress is rough: in our test on one face of a metal, it went from 0.8 to 1.9 N/m with the mesh and the thickness.", "The cut breaks 16.4 Pr–Al (3.16 to 3.40 Å), 10.9 Al–Al (2.70 to 3.00 Å), 5.5 Cu–Al (2.45 Å) and 5.5 Pr–Cu (3.32 Å) bonds per nm², for the two new faces together.", "The slab's two sides differ, so its energy and stress are their means, and any pair of numbers is in the order of the terminations.", "The slab is bare and stoichiometric. A learned potential (PET-OMat) chose its cut and starting positions, from which r²SCAN relaxed it, with its middle held. A reconstruction may have been missed, and no other thickness was tried.", "The remaining notes are on the crystal's structure and ground state.", "Pr is calculated as trivalent, with its 4f electrons held in the core, so their moment and levels are left out. Its PAW file is pslibrary's, regenerated with an added f projector that was set by agreement with VASP."], "structure": {"cell": {"a": 4.244, "c": 10.603}, "sites": [["Pr", "2a", 0, 0, 0], ["Cu", "2a", 0, 0, 0.3665], ["Al", "2a", 0, 0, 0.5926], ["Al", "4b", 0, 0.5, 0.2507]], "relaxed_in": "r²SCAN", "starting_structure": "a calculated one from the Materials Project", "slab": {"atoms": 30, "thickness_A": 15.7, "surface_cell": {"a": 6.0, "b": 6.09, "gamma": 90.0}}}, "values": {"mean_surface_energy_J_per_m2": 1.34, "work_function_eV": [3.83, 4.05], "mean_tensile_surface_stress_averaged_over_directions_N_per_m": 0.8, "outer_atoms_move_out_from_slab_middle_A": [{"Cu": -0.34}, {"Al": 0.03}]}, "ground_state": {"method": "r²SCAN", "program": "our DFT code", "energy_above_hull_meV_per_atom": 0, "magnetic_order_without_4f_moments": "none"}, "run_times": {"this_property": ["The learned potential PET-OMat, first guess at the structure, which DFT may not use (5 atoms): 8 s on 4 vCPUs (AMD EPYC).", "The learned potential PET-OMat, screening and relaxations of candidate slabs, 3 runs (at most 112 atoms): from 28 s (1 face) to 2.4 min (12 faces) on 16 vCPUs, summing to 3.4 min.", "Our DFT code, r²SCAN relaxation in a fixed cell, 4 runs (cell with vacuum): from 14 s (15 atoms, 81 k-points, 5 steps) to 77 s (40 atoms, 36 k-points, 4 steps) on 16 vCPUs (AMD EPYC), summing to 2.6 min.", "Our DFT code, r²SCAN single point, 4 runs: from 23 s (10 atoms, 1,105 k-points) to 64 s (40 atoms, 65 k-points, cell with vacuum) on 16 vCPUs, summing to 2.7 min.", "Our DFT code, r²SCAN single point, 4 runs: from 15 s (5 atoms, 13×13×13 k-mesh) to 61 s (5 atoms, 2,025 k-points) on 4 vCPUs (AMD EPYC), summing to 2.6 min.", "Together these used 2.5 vCPU-hours.", "These runs were for 4 cuts of its faces together."]}}